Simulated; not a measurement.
{"formula": "Sr4PSe2Br", "space_group": "P2/m", "property": "band gap", "method": {"name": "HSE06, without phonons or spin–orbit coupling, but for the values that name the coupling", "program": "dft", "known_error": "In our tests on 150 semiconductors to which it gave 1 to 4 eV, HSE06 missed the measured gap by 0.3 eV on average, and was up to about 1 eV too narrow in ionic ones."}, "structure": {"cell": {"a": 7.626, "b": 4.434, "c": 7.641, "beta": 108.88}, "sites": [["Sr", "2m", 0.2571, 0, 0.7717], ["Sr", "2n", 0.243, 0.5, 0.233], ["P", "1a", 0, 0, 0], ["Se", "1e", 0.5, 0.5, 0], ["Se", "1g", 0.5, 0, 0.5], ["Br", "1f", 0, 0.5, 0.5]], "relaxed_in": "r²SCAN+rVV10", "starting_structure": "a calculated one from the Alexandria database"}, "values": {"band_gap_eV": 1.54, "gap_type": "direct", "valence_top_at": "Γ", "conduction_bottom_at": "Γ", "least_direct_gap_eV": 1.54, "band_gap_with_spin_orbit_eV": 1.53}, "ground_state": {"method": "r²SCAN+rVV10", "program": "dft", "energy_above_hull_meV_per_atom": 32, "band_gap_eV": 1.09, "magnetic_order": "none"}, "notes_on_the_results": {"notes": ["The gap with spin–orbit coupling is HSE06's, less the 0.01 eV that the coupling takes from the gap in r²SCAN on this structure."]}, "run_times": {"this_property": ["HSE06 single point with band energies (8 atoms, 54 k-points, bands at 5 k-points): 27 s on 16 vCPUs (Intel Xeon).", "r²SCAN single point, 2 runs (8 atoms): 9 s (36 k-points) and 21 s (144 k-points) on 4 vCPUs (Intel Xeon).", "r²SCAN single point with band energies, 2 runs (8 atoms, 36 k-points): 8 s (bands at 21 k-points) and 12 s (bands at 108 k-points) on 4 vCPUs (AMD EPYC).", "r²SCAN+SOC single point with band energies (8 atoms, 36 k-points, with a search for the band edges over many further k-points): 11 s on 16 vCPUs (Intel Xeon).", "Together these used 13 vCPU-minutes.", "Of these, the runs added for a study of the band edges with spin–orbit coupling (methods run: r²SCAN, r²SCAN+SOC) used 6.3 vCPU-minutes.", "A calculation may also rest on runs that weren't added for it."]}}